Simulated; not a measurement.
{"formula": "Pd5Al6", "space_group": "Immm", "property": "electric field gradients and quadrupole couplings", "method": {"name": "r²SCAN", "program": "our DFT code", "known_error": "In our tests on 74 crystals, 83 quadrupole couplings of various elements lay typically 10% from the measured ones, and within 25% four times in five, though small ones can be far off."}, "notes": ["The gradients are for atoms at rest. Vzz is the tensor's principal value of largest size. A coupling is the size of eQVzz/h, for the isotope's tabulated quadrupole moment Q (Stone, IAEA, INDC(NDS)-0833, 2021). A site's number counts its element's sites in the structure's order."], "caution": "Some of these results are doubtful; see the notes after them.", "structure": {"cell": {"a": 4.241, "b": 6.127, "c": 12.646}, "sites": [["Pd", "2a", 0, 0, 0], ["Pd", "4i", 0, 0, 0.3298], ["Pd", "4j", 0.5, 0, 0.1681], ["Al", "4h", 0, 0.2334, 0.5], ["Al", "8l", 0, 0.2588, 0.1598]], "relaxed_in": "r²SCAN", "starting_structure": "a calculated one from the Alexandria database"}, "values": {"sites": {"Pd1": {"Vzz_1e21_V_per_m2": -2.61, "asymmetry": 0.83, "isotope": "105Pd", "quadrupole_coupling_size_MHz": 41.7, "highest_NQR_line_MHz": 11.3}, "Pd2": {"Vzz_1e21_V_per_m2": -1.78, "asymmetry": 0.62, "isotope": "105Pd", "quadrupole_coupling_size_MHz": 28.5, "highest_NQR_line_MHz": 8.01}, "Pd3": {"Vzz_1e21_V_per_m2": 1.14, "asymmetry": 0.0, "isotope": "105Pd", "quadrupole_coupling_size_MHz": 18.2, "highest_NQR_line_MHz": 5.46}, "Al1": {"Vzz_1e21_V_per_m2": 1.48, "asymmetry": 0.86, "Vzz_axis": "along a", "isotope": "27Al", "quadrupole_coupling_size_MHz": 5.24, "highest_NQR_line_MHz": 1.42}, "Al2": {"Vzz_1e21_V_per_m2": 1.83, "asymmetry": 0.3, "Vzz_axis": "towards a neighbouring Pd", "isotope": "27Al", "quadrupole_coupling_size_MHz": 6.48, "highest_NQR_line_MHz": 1.91}}}, "ground_state": {"method": "r²SCAN", "program": "our DFT code", "energy_above_hull_meV_per_atom": 43, "magnetic_order": "none"}, "notes_on_the_results": {"notes": ["By Löwdin's projections, Al1's p orbital along the axis of Vzz holds 0.69 electrons, and the two across it 0.78 each on average; Al2's p orbital along the axis of Vzz holds 0.66 electrons, and the two across it 0.78 each on average. These counts move charge from anions to cations, so they compare only between sites with like neighbours, and to about 0.03 electron. In our tests an imbalance of under 0.2 electron followed the gradient poorly.", "The gradient at Pd1, Pd2 and Pd3 is what is left of large parts that cancel. In our repeats of gradients over 0.3 × 10²¹ V/m² that passed our other checks, our DFT code's and VASP's sizes differed by over a quarter at 3 of 36 sites of Pd and 12 of 55 of Pt.", "At Pd1, Pd2 and Pd3, a coarser mesh of k-points may change the gradient by up to a quarter, or by 0.04 × 10²¹ V/m² where it is small.", "Where the asymmetry is near 1, Vzz's sign and axis say little."]}, "run_times": {"this_property": ["Our DFT code, r²SCAN single point with electric field gradients (11 atoms, 1,125 k-points): 9 s on 16 vCPUs (AMD EPYC).", "Our DFT code, r²SCAN single point with electric field gradients (11 atoms, 540 k-points): 17 s on 4 vCPUs (AMD EPYC).", "Our DFT code, r²SCAN single point (11 atoms, 540 k-points): 26 s on 4 vCPUs (AMD EPYC).", "Together these used 5.3 vCPU-minutes."]}}